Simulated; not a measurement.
{"film": "amorphous In–Ga oxide (In:Ga = 1:5)", "defect": "an oxygen vacancy", "method": "Plane-wave PAW DFT in VASP 6.6.1, with the potentials In_d, Ga_d_GW, Zn, O and H, at 450 eV, in a periodic amorphous cell of about 72 metal atoms, made self-consistent at the one k-point (¼, ¼, ¼). Each run begins with a rough one in PBEsol, which in a charged cell gives a BRMIX warning, as it starts from neutral atoms. Every run is a single point at a structure that r²SCAN relaxed in our DFT code, in a cell that a learned potential had quenched. A defect's structure is a minimum from a search about one site. It needn't be the lowest there, nor its charge the stable one. The cell has one defect for about 100 O, and a uniform background cancels any charge. Its O are matched to the perfect film's by the least movement, which also names any vacant site, and a distance from the defect is from the nearest of that site and its H. r²SCAN and LAK are meta-GGAs, and HSE06 is a screened hybrid. A shift is a core electron's binding energy, as XPS sees it, less its element's mean in the perfect cell. An initial-state shift has no hole, and is that of the depth of r²SCAN's 1s level, for the metals too. A shift with the hole comes from the cost in total energy of taking an electron from one atom's O 1s, In 3d, Ga 2p or Zn 2p shell and out of the cell, while the valence electrons relax, without spin, and the atoms and the other core electrons are held. That cost less the 1s level's depth is set against its mean over eight O, or two atoms of that metal, drawn at random from the perfect cell, and the difference is added to the initial-state shift. A defect's cell is aligned with the perfect one on the levels of the half of the atoms that lie furthest from the defect. The atoms described are any hydroxyl's O, the nearest metal to any H on metal and, where electrons are trapped, the nearby metal or pair of metals whose spheres gain most s electrons in r²SCAN. Beside an H, those must also match the metals that hold the electrons in our DFT code. If that leaves no O or no metal, the most changed one is added, which is that within 4 Å whose 1s level the defect moves most, up or down. In, Ga and Zn count as bonded to O within 2.65, 2.35 and 2.5 Å, and to H within 2.45, 2.2 and 2.25, and H to O within 1.3. Sites with no such form, which can be most of them, give no value. Two sites that lead to one form count once, and a quantity is over those that have it in all its methods.", "film's_making": "The film is modelled by 8 cubic, periodic and stoichiometric cells of 180 atoms, with no surface and no hydrogen of their own. A learned potential cooled each from a melt, at 10 K/ps from 1,900 to 700 K, at no pressure. r²SCAN relaxed the cells to zero pressure, though a cube keeps a shear stress of about 1 GPa, and aged them: it put a vacancy (neutral, and +2) or a proton at each O, or a hydride beside each metal atom, relaxed, undid that and relaxed again, and kept any form that was over 0.04 eV lower with no O–O or metal–metal bond. A wider search can still find lower ones. A sputtered or ALD film isn't made so, and its structure may differ.", "known_errors": "An initial-state shift can have the wrong sign beside a defect: in our first 450 or so defects, r²SCAN's hole added 0.4 to 1.0 eV at a hydroxyl, and took 0.3 to 1.0 eV from a metal with trapped electrons, 0.2 ± 0.1 from a hydride's metal and 0.1 ± 0.2 from an O beside a vacancy. Beside a charged defect that was alone, with no free carriers, the shifts would be roughly 0.2 eV higher for each positive charge and lower for each negative one, which can be 100% of them, and that isn't added. The few drawn atoms leave the zero of the shifts with a hole unsure by about 0.04 eV, or 8% of a shift of 0.5 eV. In five defects' cells, a cutoff of 600 eV or four k-points moved r²SCAN's shifts by at most 0.01 eV, or 2% of their mean size. Between gases, such shifts were within about 5% of those of PySCF with all electrons, though each metal had only two or three gases. No larger cell was tried, and no second code has repeated a film.", "lab_check": "Against hydroxyls' measured O 1s shifts in eight crystalline hydroxides and oxyhydroxides, r²SCAN's were 14% (0.16 eV) off on average, mostly too small, which passes our bar of 25%. LAK's and HSE06's were 12% off. In amorphous InGaZnO₄, ZnGa₂O₄ and ZnAl₂O₄, seven separations of O 1s from a metal's line, less the same in that metal's own oxide, were 92% (0.23 eV) off in r²SCAN, which misses that bar, though the sources themselves scatter by 0.1 to 0.3 eV. The shifts of metal–metal bonds in GaSe and InSe had the right sign and were 33% too small, but are too few for a test. No shift at a vacancy or a hydride was checked.", "summary_of": "XPS shifts", "density_g/cm³": 5.5, "cells": 8, "the Ga 2p shift of a metal with a share of the trapped electrons at charge 0, with the hole, in eV": {"values": 50, "how_many_of_those_are_of_a_form_that": {"leaves a lasting rearrangement of the film": 11}, "mean": {"r²SCAN": -0.44, "LAK": -0.46, "HSE06": -0.48}, "standard_deviation": {"r²SCAN": 0.3, "LAK": 0.3, "HSE06": 0.32}, "most": {"r²SCAN": 0.03, "LAK": 0.03, "HSE06": 0.04}, "mean_by_the_atom's_neighbours,_or_for_a_hydroxyl's_H_by_its_O's": {"3 O (40 values)": {"r²SCAN": -0.46, "LAK": -0.48, "HSE06": -0.49}, "4 O (10 values)": {"r²SCAN": -0.4, "LAK": -0.4, "HSE06": -0.43}}}, "the Ga 2p shift of the most changed metal within 4 Å at charge +2, with the hole, in eV": {"values": 32, "how_many_of_those_are_of_a_form_that": {"lies over another that a wider search found at its site": 8, "leaves a lasting rearrangement of the film": 15}, "mean": {"r²SCAN": 0.4, "LAK": 0.4, "HSE06": 0.43}, "standard_deviation": {"r²SCAN": 0.46, "LAK": 0.47, "HSE06": 0.49}, "least": {"r²SCAN": -0.78, "LAK": -0.78, "HSE06": -0.81}, "most": {"r²SCAN": 1.09, "LAK": 1.08, "HSE06": 1.15}, "mean_by_the_atom's_neighbours,_or_for_a_hydroxyl's_H_by_its_O's": {"4 O (28 values)": {"r²SCAN": 0.48, "LAK": 0.47, "HSE06": 0.51}, "5 O (4 values)": {"r²SCAN": -0.11, "LAK": -0.11, "HSE06": -0.11}}}, "the In 3d shift of a metal with a share of the trapped electrons at charge 0, with the hole, in eV": {"values": 11, "how_many_of_those_are_of_a_form_that": {"leaves a lasting rearrangement of the film": 1}, "mean": {"r²SCAN": -0.34, "LAK": -0.34, "HSE06": -0.39}, "standard_deviation": {"r²SCAN": 0.24, "LAK": 0.25, "HSE06": 0.26}, "least": {"r²SCAN": -0.68, "LAK": -0.71, "HSE06": -0.75}, "most": {"r²SCAN": 0.02, "LAK": 0.02, "HSE06": 0.01}, "mean_by_the_atom's_neighbours,_or_for_a_hydroxyl's_H_by_its_O's": {"4 O (7 values)": {"r²SCAN": -0.33, "LAK": -0.33, "HSE06": -0.38}, "5 O (3 values)": {"r²SCAN": -0.49, "LAK": -0.49, "HSE06": -0.55}}}, "the In 3d shift of the most changed metal within 4 Å at charge +2, with the hole, in eV": {"values": 6, "how_many_of_those_are_of_a_form_that": {"leaves a lasting rearrangement of the film": 5, "lies over another that a wider search found at its site": 1, "relaxes to another structure in HSE06": 2}, "mean": {"r²SCAN": 0.41, "LAK": 0.42, "HSE06": 0.44}, "standard_deviation": {"r²SCAN": 0.21, "LAK": 0.19, "HSE06": 0.22}, "least": {"r²SCAN": 0.1, "LAK": 0.13, "HSE06": 0.12}, "most": {"r²SCAN": 0.64, "LAK": 0.64, "HSE06": 0.68}}, "the O 1s shift of the most changed O within 4 Å at charge +2, with the hole, in eV": {"values": 38, "how_many_of_those_are_of_a_form_that": {"lies over another that a wider search found at its site": 9, "leaves a lasting rearrangement of the film": 20, "relaxes to another structure in HSE06": 2}, "mean": {"r²SCAN": 0.41, "LAK": 0.43, "HSE06": 0.43}, "standard_deviation": {"r²SCAN": 0.63, "LAK": 0.64, "HSE06": 0.66}, "least": {"r²SCAN": -1.08, "LAK": -1.08, "HSE06": -1.12}, "most": {"LAK": 1.35, "HSE06": 1.36}, "mean_by_the_atom's_neighbours,_or_for_a_hydroxyl's_H_by_its_O's": {"Ga2 (4 values)": {"r²SCAN": -0.87, "LAK": -0.85, "HSE06": -0.89}, "Ga3 (20 values)": {"r²SCAN": 0.76, "LAK": 0.79, "HSE06": 0.79}, "In2Ga2 (4 values)": {"r²SCAN": 0.67, "LAK": 0.67, "HSE06": 0.71}, "InGa2 (6 values)": {"r²SCAN": 0.25, "LAK": 0.27, "HSE06": 0.26}}}, "the O 1s shift of the most changed O within 4 Å at charge 0, with the hole, in eV": {"values": 32, "how_many_of_those_are_of_a_form_that": {"leaves a lasting rearrangement of the film": 6}, "mean": {"r²SCAN": -0.17, "LAK": -0.17, "HSE06": -0.18}, "standard_deviation": {"r²SCAN": 0.59, "LAK": 0.59, "HSE06": 0.62}, "least": {"r²SCAN": -1.4, "LAK": -1.39, "HSE06": -1.47}, "most": {"r²SCAN": 1.0, "LAK": 1.03, "HSE06": 1.04}, "mean_by_the_atom's_neighbours,_or_for_a_hydroxyl's_H_by_its_O's": {"Ga2 (4 values)": {"r²SCAN": -1.1, "LAK": -1.09, "HSE06": -1.14}, "Ga3 (15 values)": {"r²SCAN": 0.14, "LAK": 0.13, "HSE06": 0.14}, "InGa2 (11 values)": {"r²SCAN": -0.22, "LAK": -0.23, "HSE06": -0.23}}}, "the change from the perfect film in the mean initial-state shift of the O within 4 Å of the defect at charge +2, in eV": {"values": 38, "how_many_of_those_are_of_a_form_that": {"lies over another that a wider search found at its site": 9, "leaves a lasting rearrangement of the film": 20, "relaxes to another structure in HSE06": 2}, "mean": {"r²SCAN": 0.18}, "standard_deviation": {"r²SCAN": 0.2}, "least": {"r²SCAN": -0.39}, "most": {"r²SCAN": 0.49}}, "the change from the perfect film in the mean initial-state shift of the O within 4 Å of the defect at charge 0, in eV": {"values": 32, "how_many_of_those_are_of_a_form_that": {"leaves a lasting rearrangement of the film": 6}, "mean": {"r²SCAN": -0.01}, "standard_deviation": {"r²SCAN": 0.09}, "least": {"r²SCAN": -0.18}, "most": {"r²SCAN": 0.18}}, "the change from the perfect film in the number of the cell's O with an initial-state shift of over +0.8 eV at charge +2": {"values": 38, "how_many_of_those_are_of_a_form_that": {"lies over another that a wider search found at its site": 9, "leaves a lasting rearrangement of the film": 20, "relaxes to another structure in HSE06": 2}, "mean": {"r²SCAN": 2.26}, "standard_deviation": {"r²SCAN": 2.29}, "least": {"r²SCAN": -2.0}, "most": {"r²SCAN": 9.0}}, "the change from the perfect film in the number of the cell's O with an initial-state shift of over +0.8 eV at charge 0": {"values": 32, "how_many_of_those_are_of_a_form_that": {"leaves a lasting rearrangement of the film": 6}, "mean": {"r²SCAN": -0.06}, "standard_deviation": {"r²SCAN": 1.27}, "least": {"r²SCAN": -3.0}, "most": {"r²SCAN": 3.0}}}